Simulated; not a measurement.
{"formula": "CsCuZrS3", "space_group": "Cmcm", "property": "the band gap as a Kohn–Sham gap plus an explicit derivative discontinuity", "method": {"name": "the GLLB-SC potential, starting from the crystal as relaxed in r²SCAN", "program": "GPAW 26.7.0", "run_in": "GLLB-SC", "in_general": "Kuisma and colleagues' potential (2010) models exact exchange, and jumps when an electron is added. It runs self-consistently on the ground state's structure, in any antiferromagnetic order, without spin–orbit coupling. Against measured gaps (Tran and Blaha's list, 2017), at measured cells, ours err by 0.35 eV without bias for 29 common s–p semiconductors. They average 0.8 eV too high for 19 wide-gap insulators, and 0.9 too low for four copper(I) compounds. GPAW gives the levels and the discontinuity, and our own scripts find the band edges. Any check in JDFTx uses pseudopotentials from an atomic solver of our own, since it can't read GPAW's files."}, "structure": {"cell": {"a": 3.786, "b": 15.514, "c": 9.86}, "sites": [["Cs", "4c", 0, 0.258, 0.25], ["Cu", "4c", 0, 0.5338, 0.25], ["Zr", "4a", 0, 0, 0], ["S", "4c", 0, 0.9459, 0.25], ["S", "8f", 0, 0.3901, 0.5521]], "relaxed_in": "r²SCAN", "starting_structure": "a calculated one from the Alexandria database"}, "values": {"band_gap_in_GLLB-SC_in_eV": 1.79, "excess_of_the_least_direct_gap_over_the_band_gap_in_GLLB-SC_in_eV": 0}, "notes_on_the_results": {"notes": ["Band gap in GLLB-SC, by GPAW, on the structure that r²SCAN gave: 1.79 eV, direct, at Γ.", "The Kohn–Sham levels lie 1.31 eV apart, and the derivative discontinuity raises the empty ones by 0.48 eV.", "Band gap in r²SCAN itself, by our DFT code in the ground state: 0.87 eV, direct, at Γ."]}, "run_times": {"this_calculation": ["GPAW, GLLB-SC ground state and band-edge search (12 atoms, 81 k-points): 4.5 min on 16 vCPUs (Intel Xeon)."]}}